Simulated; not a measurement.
{"formula": "Cu2MnSnTeSe3", "space_group": "Cm", "property": "effective masses", "method": {"name": "r²SCAN+rVV10 without spin–orbit coupling or phonons, as the bare bands' conductivity masses, averaged over each edge's carriers at 300 K", "program": "The DFT code and BoltzTraP2 26.3.1", "known_error": "We have no test on magnets, whose masses depend strongly on the functional."}, "notes": ["A carrier's mass is the harmonic mean over directions.", "The distance to the next band is the least at one k-point, among the states within 0.1 eV of the edge.", "The masses are averaged over magnetic domains.", "Spin–orbit coupling on its heavy atoms can change the masses markedly.", "The moments are held in their order, which a real crystal may have lost at 300 K. Another order, even of nearly the same energy, can halve or double a heavy mass.", "The remaining notes are on the crystal's structure and ground state.", "r²SCAN+rVV10 can choose the wrong magnetic order, or give one to a crystal that really has none."], "caution": "Some of these results are doubtful; see the notes after them.", "values": {"electron_mass_mₑ": 0.12, "electron_masses_by_direction_mₑ": {"at 5° from c": 0.091, "along b": 0.13, "at 5° from the normal to the bc plane": 0.14}, "electron_density_of_states_mass_mₑ": 0.098, "effective_density_of_conduction_states_at_300_K_per_cm3": 7.6e+17, "distance_to_the_next_conduction_band_of_its_spin_eV": 1.13, "hole_mass_mₑ": 0.85, "hole_masses_by_direction_mₑ": {"along b": 0.61, "at 17° from the normal to the ab plane": 0.71, "at 17° from a": 2.1}, "hole_density_of_states_mass_mₑ": 1.4, "effective_density_of_valence_states_at_300_K_per_cm3": 4e+19, "distance_to_the_next_valence_band_of_its_spin_eV": 0.02}, "structure": {"cell": {"a": 8.263, "b": 8.247, "c": 7.08, "beta": 125.23}, "sites": [["Cu", "4b", 0, 0.2373, 0], ["Mn", "2a", 0.5012, 0, 0.5307], ["Sn", "2a", 0.0159, 0, 0.5142], ["Te", "2a", 0.6082, 0, 0.2331], ["Se", "2a", 0.1284, 0, 0.241], ["Se", "4b", 0.1432, 0.2508, 0.7851]], "relaxed_in": "r²SCAN+rVV10", "starting_structure": "a calculated one from the Open Quantum Materials Database"}, "ground_state": {"method": "r²SCAN+rVV10", "program": "dft", "energy_above_hull_meV_per_atom": 41, "magnetic_order": "antiferromagnetic"}, "notes_on_the_results": {"notes": ["The gap of these bands, 0.19 eV, is well under HSE06's, 0.83, but HSE06 can overstate the gaps of such compounds, so either may be the nearer.", "The real crystal may be a metal, without these band edges.", "The magnetic cell is twice as large as the crystal's primitive cell. That folds the bands, so the next band can be the same one, brought from another wavevector.", "The remaining notes are on the crystal's structure and ground state.", "The ground state's band edges weren't searched for again with spin–orbit coupling, so its gap with that may be too wide.", "Calculated moments can open a gap as narrow as this crystal's in one that is really a metal, as r²SCAN's do in TaSe₂, though a real gap may also be wider."]}, "run_times": {"this_property": ["r²SCAN+rVV10 single point with band energies, 5 runs (16 atoms, 210 k-points, spin-polarised): from 2.8 min (bands at 71 k-points) to 5.1 min (bands at 320 k-points) on 16 vCPUs (AMD EPYC), summing to 21 min.", "BoltzTraP2, band interpolation and Boltzmann transport (16 atoms, 8 bands, 596 irreducible k-points): 7 s on 4 vCPUs (AMD EPYC).", "Together these used 5.6 vCPU-hours."]}}